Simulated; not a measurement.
{"material": "In(101) on TaN(10−10) (tungsten carbide structure)", "family": "metal films on conducting carbides and nitrides", "design": {"metal": "In(101)", "substrate": "theta-TaN(10-10)"}, "interface": "In(101) on TaN(10−10) (tungsten carbide structure)", "metal_structure": "body-centred tetragonal", "model": "A clean film on a clean face, at 0 K. It is strained to a common cell with at least six of its atoms to a layer, and never to a smaller one or a multiple of that, even where the two lattices match, so it usually meets the face at many different sites. The work of adhesion is the work to part them, or twice the metal's surface energy if that is less. The contact angle follows from it by the Young–Dupré equation.", "method": "r²SCAN+rVV10 with PAW at 450 eV, in the DFT code. The learned potential PET-MAD searched for the face's reconstruction and the film's placing, and DFT relaxed the lowest that it found, with the ceramic's lower half held and the film's outer layers rigid. There is no dipole correction. Each material's crystal and surface energy, and an insulator's band edges, were calculated once beforehand, and aren't among this design's timed runs.", "check_against_measurements": {"summary": "The work of adhesion was compared with published wetting, mostly read at second hand (Samsonov 1980, Xiao 1996, Nicholas 1998, Frage 2002, and others). Nearly all is of liquid drops, whose works were divided by 0.78, the median ratio of the liquids' measured tensions to the calculated surface energies. Only six pairs on these crystals were scored, too few for a verdict. Changes between Ag, Cu, Co and Ni on TiN were 0.89 J/m² off, against 1.68 for predicting none. The one change of substrate was 2.7 J/m² off, against a single doubtful angle for Co on ZrN, so the least change is supported only for a change of metal. On TiN and TiC, Ag, Cu, Co and Sn came out 0.5 to 1.2 J/m² too high. Pairs that reacted in the laboratory or were disputed were left out, though some are allowed here, such as Co on TiC. The angle was not scored, and the height is unchecked. Those six are all on the rock salt structure. Two that were found later, Cu on Mo₂C and Ag on Ti₂SnC, were missed by 0.1 and 0.2 J/m². The second was calculated to wet fully, so its value is just twice silver's surface energy. The other structures are unchecked, as are films of Sb, Bi and compounds.", "properties": {"work of adhesion": {"bar": "missed, with an error in a change of 1.30 J/m² where at most 0.45 was allowed, on 4 independent changes where 8 were needed", "least_change_taken_as_resolved": "1.5 J/m²"}}}, "work_of_adhesion_J_per_m2": 1.03, "work_to_part_J_per_m2": 1.24, "work_to_part_before_sides_relax_J_per_m2": 1.48, "work_to_part_by_PET_MAD_J_per_m2": 0.57, "contact_angle_degrees": 0, "metal_surface_energy_J_per_m2": 0.52, "ceramic_surface_energy_mean_of_both_faces_J_per_m2": 2.44, "first_layer_above_highest_ceramic_atom_angstrom": 2.34, "first_layer_to_nearest_ceramic_atom": {"In–Ta": {"least_angstrom": 3.38, "mean_angstrom": 3.52}, "In–N": {"least_angstrom": 2.32, "mean_angstrom": 2.41}}, "in_the_top_angstrom_of_a_cell_of_the_bare_face": "1 N and 1 Ta", "area_angstrom2": 84.4, "film_principal_strains": [-0.0043, -0.0088], "angle_as_laid_between_film_shortest_in_plane_bond_and_face_shortest_repeat_degrees": 0.0, "k_mesh": [5, 2, 1], "crystals": ["TaN is indexed in P-6m2, with a = 2.930 Å, c = 2.880 Å, as DFT relaxed it. It started from the Crystallography Open Database's entry 1538016, which PET-MAD relaxed first."], "structure_relaxed_by_PET_MAD": {"cell_angstrom": [[-5.86, 0.0, 0.0], [2.93, -14.4, 0.0], [0.0, 0.0, 30.541]], "elements": ["Ta", "Ta", "Ta", "Ta", "Ta", "Ta", "Ta", "Ta", "Ta", "Ta", "N", "N", "N", "N", "N", "N", "N", "N", "N", "N", "Ta", "Ta", "Ta", "Ta", "Ta", "Ta", "Ta", "Ta", "Ta", "Ta", "N", "N", "N", "N", "N", "N", "N", "N", "N", "N", "Ta", "Ta", "Ta", "Ta", "Ta", "Ta", "Ta", "Ta", "Ta", "Ta", "N", "N", "N", "N", "N", "N", "N", "N", "N", "N", "Ta", "Ta", "Ta", "Ta", "Ta", "Ta", "Ta", "Ta", "Ta", "Ta", "N", "N", "N", "N", "N", "N", "N", "N", "N", "N", "In", "In", "In", "In", "In", "In", "In", "In", "In", "In", "In", "In", "In", "In", "In", "In", "In", "In", "In", "In", "In", "In", "In", "In", "In", "In", "In", "In", "In", "In", "In", "In", "In", "In", "In", "In"], "positions_angstrom": [[-1.488, -12.977, 5.958], [1.441, -12.977, 5.958], [-1.488, -10.097, 5.958], [1.441, -10.097, 5.958], [-1.488, -7.217, 5.958], [1.441, -7.217, 5.958], [-1.488, -4.337, 5.958], [-4.418, -4.337, 5.958], [-1.488, -1.457, 5.958], [-4.418, -1.457, 5.958], [-0.025, -11.538, 5.5], [-2.955, -11.538, 5.5], [-0.025, -8.658, 5.5], [-2.955, -8.658, 5.5], [-0.025, -5.778, 5.5], [-2.955, -5.778, 5.5], [-0.025, -2.898, 5.5], [-2.955, -2.898, 5.5], [-0.025, -0.018, 5.5], [-2.955, -0.018, 5.5], [0.0, -11.521, 8.303], [-2.93, -11.521, 8.303], [0.0, -8.641, 8.303], [-2.93, -8.641, 8.303], [0.0, -5.761, 8.303], [-2.93, -5.761, 8.303], [0.0, -2.881, 8.303], [-2.93, -2.881, 8.303], [0.0, -0.001, 8.303], [-2.93, -0.001, 8.303], [-1.465, -10.08, 9.175], [1.465, -10.08, 9.175], [-1.465, -7.2, 9.175], [1.465, -7.2, 9.175], [-1.465, -4.32, 9.175], [-4.395, -4.32, 9.175], [-1.465, -1.44, 9.175], [-4.395, -1.44, 9.175], [1.465, -12.96, 9.175], [-1.465, -12.96, 9.175], [-1.463, -11.52, 10.859], [1.467, -11.519, 10.859], [-1.463, -8.64, 10.857], [1.467, -8.64, 10.857], [-1.463, -5.759, 10.857], [-4.392, -5.76, 10.857], [-1.463, -2.88, 10.858], [-4.392, -2.88, 10.859], [-1.463, 0.001, 10.859], [-4.393, -0.0, 10.859], [0.001, -10.081, 11.696], [-2.925, -10.081, 11.696], [0.0, -7.201, 11.693], [-2.924, -7.201, 11.693], [0.001, -4.321, 11.696], [-2.925, -4.321, 11.696], [0.002, -1.441, 11.697], [-2.926, -1.442, 11.697], [-2.926, -12.961, 11.697], [0.002, -12.961, 11.697], [0.005, -11.515, 13.427], [-2.931, -11.513, 13.427], [0.01, -8.634, 13.428], [-2.936, -8.633, 13.428], [0.01, -5.764, 13.428], [-2.936, -5.764, 13.428], [0.005, -2.882, 13.427], [-2.931, -2.883, 13.427], [-5.858, 0.002, 13.426], [-2.928, 0.001, 13.426], [-1.462, -10.088, 14.12], [1.467, -10.064, 14.11], [-1.463, -7.199, 14.115], [1.466, -7.201, 14.113], [-1.462, -4.31, 14.119], [-4.392, -4.336, 14.108], [-1.463, -1.426, 14.114], [-4.393, -1.457, 14.11], [1.466, -12.942, 14.109], [-1.463, -12.973, 14.116], [-4.37, -9.013, 16.394], [-7.352, -7.178, 16.445], [-4.349, -12.301, 16.465], [-7.286, -10.258, 16.458], [-4.345, -15.425, 16.47], [-1.42, -13.334, 16.465], [-4.348, -18.501, 16.461], [-1.413, -16.452, 16.464], [-4.363, -5.324, 16.399], [-1.672, -7.152, 19.564], [-4.612, -5.562, 19.561], [-1.687, -10.347, 19.582], [-4.607, -8.731, 19.559], [-1.679, -13.556, 19.598], [-4.614, -11.926, 19.598], [-1.686, -16.77, 19.598], [-4.61, -15.142, 19.604], [1.238, -18.354, 19.584], [-4.185, -7.139, 22.342], [-7.115, -5.539, 22.342], [-4.185, -10.339, 22.342], [-1.255, -8.739, 22.342], [-4.185, -13.539, 22.342], [-1.255, -11.939, 22.342], [-4.185, -16.739, 22.342], [-1.255, -15.139, 22.342], [-1.255, -18.339, 22.342], [-3.019, -8.739, 25.041], [-5.949, -7.139, 25.041], [-3.019, -11.939, 25.041], [-5.949, -10.339, 25.041], [-3.019, -15.139, 25.041], [-5.949, -13.539, 25.041], [-3.019, -18.339, 25.041], [-0.089, -16.739, 25.041], [-3.019, -5.539, 25.041]]}, "structure_relaxed_by_DFT": {"cell_angstrom": [[-5.86, 0.0, 0.0], [2.93, -14.4, 0.0], [0.0, 0.0, 30.541]], "elements": ["Ta", "Ta", "Ta", "Ta", "Ta", "Ta", "Ta", "Ta", "Ta", "Ta", "N", "N", "N", "N", "N", "N", "N", "N", "N", "N", "Ta", "Ta", "Ta", "Ta", "Ta", "Ta", "Ta", "Ta", "Ta", "Ta", "N", "N", "N", "N", "N", "N", "N", "N", "N", "N", "Ta", "Ta", "Ta", "Ta", "Ta", "Ta", "Ta", "Ta", "Ta", "Ta", "N", "N", "N", "N", "N", "N", "N", "N", "N", "N", "Ta", "Ta", "Ta", "Ta", "Ta", "Ta", "Ta", "Ta", "Ta", "Ta", "N", "N", "N", "N", "N", "N", "N", "N", "N", "N", "In", "In", "In", "In", "In", "In", "In", "In", "In", "In", "In", "In", "In", "In", "In", "In", "In", "In", "In", "In", "In", "In", "In", "In", "In", "In", "In", "In", "In", "In", "In", "In", "In", "In", "In", "In"], "positions_angstrom": [[-1.488, -12.977, 5.958], [1.441, -12.977, 5.958], [-1.488, -10.097, 5.958], [1.441, -10.097, 5.958], [-1.488, -7.217, 5.958], [1.441, -7.217, 5.958], [-1.488, -4.337, 5.958], [-4.418, -4.337, 5.958], [-1.488, -1.457, 5.958], [-4.418, -1.457, 5.958], [-0.025, -11.538, 5.5], [-2.955, -11.538, 5.5], [-0.025, -8.658, 5.5], [-2.955, -8.658, 5.5], [-0.025, -5.778, 5.5], [-2.955, -5.778, 5.5], [-0.025, -2.898, 5.5], [-2.955, -2.898, 5.5], [-0.025, -0.018, 5.5], [-2.955, -0.018, 5.5], [0.0, -11.521, 8.303], [-2.93, -11.521, 8.303], [0.0, -8.641, 8.303], [-2.93, -8.641, 8.303], [0.0, -5.761, 8.303], [-2.93, -5.761, 8.303], [0.0, -2.881, 8.303], [-2.93, -2.881, 8.303], [0.0, -0.001, 8.303], [-2.93, -0.001, 8.303], [-1.465, -10.08, 9.175], [1.465, -10.08, 9.175], [-1.465, -7.2, 9.175], [1.465, -7.2, 9.175], [-1.465, -4.32, 9.175], [-4.395, -4.32, 9.175], [-1.465, -1.44, 9.175], [-4.395, -1.44, 9.175], [1.465, -12.96, 9.175], [-1.465, -12.96, 9.175], [-1.466, -11.52, 10.857], [1.464, -11.519, 10.857], [-1.466, -8.64, 10.856], [1.464, -8.639, 10.854], [-1.466, -5.759, 10.856], [-4.395, -5.76, 10.854], [-1.466, -2.879, 10.858], [-4.395, -2.88, 10.857], [-1.465, 0.001, 10.858], [-4.395, 0.0, 10.857], [-0.003, -10.08, 11.704], [-2.929, -10.079, 11.705], [-0.005, -7.199, 11.7], [-2.928, -7.199, 11.7], [-0.003, -4.319, 11.705], [-2.929, -4.319, 11.706], [-0.002, -1.439, 11.707], [-2.931, -1.439, 11.708], [-2.931, -12.959, 11.707], [-0.002, -12.959, 11.707], [-0.0, -11.514, 13.41], [-2.933, -11.514, 13.412], [0.004, -8.633, 13.409], [-2.938, -8.633, 13.411], [0.004, -5.765, 13.41], [-2.938, -5.765, 13.411], [-0.001, -2.883, 13.41], [-2.933, -2.883, 13.411], [-5.862, 0.001, 13.41], [-2.932, 0.002, 13.41], [-1.467, -10.09, 14.103], [1.461, -10.062, 14.08], [-1.469, -7.198, 14.104], [1.46, -7.201, 14.066], [-1.467, -4.306, 14.104], [-4.398, -4.337, 14.081], [-1.468, -1.422, 14.096], [-4.397, -1.458, 14.09], [1.462, -12.94, 14.09], [-1.468, -12.975, 14.097], [-4.388, -9.106, 16.426], [-7.36, -7.183, 16.428], [-4.403, -12.38, 16.466], [-7.32, -10.236, 16.45], [-4.393, -15.48, 16.465], [-1.476, -13.29, 16.462], [-4.378, -18.532, 16.454], [-1.462, -16.384, 16.461], [-4.378, -5.233, 16.427], [-1.687, -7.161, 19.526], [-4.61, -5.569, 19.537], [-1.683, -10.345, 19.547], [-4.614, -8.738, 19.538], [-1.682, -13.544, 19.554], [-4.615, -11.944, 19.551], [-1.676, -16.762, 19.547], [-4.617, -15.168, 19.557], [1.248, -18.374, 19.553], [-4.165, -7.14, 22.275], [-7.095, -5.54, 22.275], [-4.165, -10.34, 22.275], [-1.236, -8.74, 22.275], [-4.165, -13.54, 22.275], [-1.236, -11.94, 22.275], [-4.165, -16.74, 22.275], [-1.236, -15.14, 22.275], [-1.236, -18.34, 22.275], [-2.999, -8.74, 24.975], [-5.929, -7.14, 24.975], [-2.999, -11.94, 24.975], [-5.929, -10.34, 24.975], [-2.999, -15.14, 24.975], [-5.929, -13.54, 24.975], [-2.999, -18.34, 24.975], [-0.069, -16.74, 24.975], [-2.999, -5.54, 24.975]]}, "work_of_adhesion_is_capped": "The calculated work to part is larger than the metal's own work of cohesion, so the work of adhesion is the latter. The work to part is the interface's, and a margin of under about 0.1 J/m² doesn't settle which would break first.", "notes_on_the_results": {"warnings": ["Relaxed from where they part, the two sides would give 1.30 J/m². The work to part is less, since a side lies lower when it's relaxed as it was first made."]}, "run_times": ["search of a film's placings with PET-MAD (116 atoms): 65 s on 16 vCPUs (Intel Xeon).", "r²SCAN+rVV10 relaxation of a slab, 5 runs (36 to 116 atoms): 42 to 314 s each on 16 vCPUs (AMD EPYC, Intel Xeon)."]}